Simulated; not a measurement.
{"material": "amorphous Hf₆₁La₃₉ oxide", "family": "amorphous high-κ oxides", "design": {"base": "Hf", "second": "La", "second_percent": 39, "third": null, "third_percent": 0, "fourth": null, "fourth_percent": 0, "nitrogen": 0}, "nominal_atomic_percent": {"Hf": 21.75, "La": 13.9, "O": 64.35}, "method": "One cell of this glass, which learned potentials quenched from the melt and DFT then relaxed. One cell's values scatter about the glass's. Springs kept the hot anions from pairing. So fast a quench leaves more disorder than a real glass has, and the composition may really crystallise or unmix. VASP then calculated the cells in r²SCAN+rVV10 at one k-point, without spin. A cell counts as relaxed if no force is over 0.15 eV/Å. A learned potential proposes how the ions follow a strain or a field, and directions in which it slides are pinned. That can leave one cell's modulus a fifth too high. The moduli are Voigt's averages, an upper bound. Neighbours are counted within 1.32 times the cation's usual distance to its three nearest anions, and their means are over the cations. The mean bond length averages each kind of bond's median. The formation energy is from the elements' crystals and molecules, whose runs had their own cutoff and k-meshes, with no correction. The electrons' responses are plain r²SCAN's. The spectrum is of independent electrons on a finer mesh, with the empty bands raised by HSE06's shift. Tauc's line is fitted where α is 30,000 to 200,000 per cm, and no gap is given where it ends well below the cells' lowest transitions. The index is at 633 nm, from ε∞ in a finite field, with that spectrum's dispersion.", "check_against_measurements": {"summary": "Against measurements on dense films and bulk glasses of oxides and oxynitrides, this method's mean error, and its root-mean-square error in a change, were: density 1% low and 5% (45 cases); Young's modulus 18% low and 21% (29 cases); index 1% high and 3% (34 cases); dielectric constant κ 3% low and 37% (76 cases); Tauc gap 13% low and 23% (31 cases, and 1 with no value). Over amorphous materials of all sorts, they were 1% high and 2% for 50 bond lengths, and 1% high and 13% for 53 coordination numbers. No formation energy or thermal conductivity was compared.", "properties": {"density": {"bar": "met", "least_change_taken_as_resolved": "12%"}, "Young's modulus": {"bar": "missed, with an error in a change of 21% (23% among films), against a bar of 11% and 64% for predicting no change", "least_change_taken_as_resolved": "26%"}, "refractive index": {"bar": "missed, with an error in a change of 4.1% among films, against a bar of 3.5% and 19% for predicting no change", "least_change_taken_as_resolved": "7%"}, "dielectric constant κ": {"bar": "missed, with an error in a change of 37% (45% among films), against a bar of 15% and 90% for predicting no change", "least_change_taken_as_resolved": "57%"}, "Tauc gap": {"bar": "missed, with an error in a change of 23%, against a bar of 9% and 39% for predicting no change", "least_change_taken_as_resolved": "26%"}, "mean bond length": {"bar": "missed, with an error in a change of 2.7% among films, against a bar of 2% and 22% for predicting no change", "least_change_taken_as_resolved": "4%"}, "mean coordination number": {"bar": "missed, with an error in a change of 13% (15% among films), against a bar of 10% and 69% for predicting no change", "least_change_taken_as_resolved": "17%"}}}, "known_limit": "In the comparison with measurements, five of nine films with much La or Zr had a calculated κ of 1.6 to 1.8 times the measured one, though two of LaLuO₃ had a third too little. So a rise in κ that comes from adding either may not be real.", "atoms_in_the_cell": {"Hf": 22, "La": 14, "O": 65}, "density_g_per_cm3": 8.101, "youngs_modulus_gpa": 117.616, "mean_coordination": 6.528, "mean_bond_length_angstrom": 2.271, "formation_energy_ev_per_atom": -3.756, "static_dielectric_constant": 22.117, "refractive_index": 2.075, "tauc_gap_ev": 5.412, "bulk_modulus_gpa": 111.553, "shear_modulus_gpa": 44.408, "electronic_dielectric_constant": 4.183, "hse06_gap_between_levels_at_gamma_ev": 5.116, "failures": [], "structure_from_the_learned_potential": {"cubic_cell_side_angstrom": 11.237, "positions_angstrom": {"Hf": [[11.018, 9.35, 2.564], [6.274, 4.458, 7.763], [8.461, 8.967, 4.225], [10.939, 9.099, 8.763], [1.16, 3.497, 7.994], [2.329, 9.037, 5.753], [1.904, 6.926, 3.409], [5.354, 3.69, 0.237], [2.558, 1.017, 6.608], [2.461, 3.301, 1.267], [3.137, 9.083, 8.773], [5.683, 7.414, 10.131], [10.33, 3.738, 0.049], [2.748, 5.999, 6.719], [5.606, 10.191, 3.987], [8.402, 9.63, 0.395], [0.784, 3.736, 4.678], [5.755, 1.047, 1.848], [9.213, 3.431, 5.864], [6.843, 1.327, 5.858], [7.633, 4.262, 3.208], [8.731, 6.198, 9.747]], "La": [[3.281, 9.202, 0.838], [9.888, 6.227, 2.302], [0.325, 0.298, 10.912], [9.297, 1.348, 2.518], [4.519, 1.144, 9.305], [4.325, 3.665, 4.441], [5.369, 6.566, 2.167], [7.379, 9.707, 7.979], [8.031, 1.819, 9.552], [10.504, 0.131, 6.252], [2.307, 0.623, 3.144], [10.096, 6.744, 6.191], [5.663, 7.198, 5.669], [1.408, 6.533, 10.805]], "O": [[1.363, 9.013, 7.531], [8.186, 4.509, 7.187], [10.022, 9.287, 10.512], [3.612, 7.474, 10.036], [7.596, 5.821, 2.022], [5.853, 2.972, 6.363], [9.092, 4.988, 4.519], [6.385, 0.582, 7.733], [1.7, 8.907, 3.775], [7.346, 10.992, 1.884], [3.566, 3.177, 10.797], [9.694, 9.311, 7.127], [3.437, 10.719, 7.487], [3.0, 7.016, 1.724], [1.396, 7.11, 5.652], [7.936, 2.549, 4.481], [1.067, 1.83, 1.274], [0.163, 3.111, 9.605], [7.794, 7.831, 10.553], [3.861, 1.758, 1.842], [4.195, 4.401, 1.867], [5.887, 1.001, 4.013], [1.403, 8.796, 10.038], [0.761, 1.987, 6.645], [4.49, 10.579, 2.383], [5.402, 8.883, 8.712], [3.419, 10.567, 10.2], [7.944, 7.722, 5.76], [9.611, 1.798, 0.033], [4.267, 9.366, 5.081], [11.056, 11.12, 8.633], [10.585, 2.357, 4.476], [5.991, 1.603, 11.154], [7.75, 10.763, 10.055], [0.98, 4.552, 0.729], [0.574, 5.419, 3.669], [10.974, 4.358, 6.499], [3.572, 7.835, 7.035], [6.833, 6.263, 8.679], [5.674, 5.612, 11.128], [2.357, 4.136, 5.937], [5.511, 8.374, 0.637], [6.14, 5.172, 4.22], [5.997, 3.343, 9.342], [10.237, 7.938, 4.21], [2.147, 3.118, 3.379], [1.505, 10.907, 5.443], [0.481, 7.599, 1.794], [1.794, 5.432, 8.372], [8.688, 1.656, 6.838], [9.894, 10.535, 3.999], [10.024, 10.72, 1.331], [1.32, 10.357, 1.62], [8.692, 4.153, 10.09], [7.291, 10.458, 5.34], [6.51, 8.451, 3.614], [2.831, 2.33, 8.168], [10.183, 5.912, 11.154], [8.96, 8.566, 2.174], [9.446, 3.737, 1.952], [10.119, 7.027, 8.597], [6.514, 2.979, 2.022], [3.55, 1.505, 5.062], [4.711, 5.383, 6.882], [3.61, 6.35, 4.43]]}}, "structure_relaxed_by_dft": {"cubic_cell_side_angstrom": 11.231, "positions_angstrom": {"Hf": [[11.007, 9.342, 2.562], [6.262, 4.455, 7.758], [8.465, 8.96, 4.236], [10.933, 9.094, 8.747], [1.172, 3.503, 7.994], [2.337, 9.038, 5.739], [1.893, 6.918, 3.4], [5.342, 3.68, 0.235], [2.56, 1.015, 6.603], [2.455, 3.296, 1.282], [3.134, 9.076, 8.761], [5.676, 7.401, 10.128], [10.327, 3.736, 0.048], [2.749, 6.001, 6.712], [5.619, 10.184, 3.969], [8.37, 9.616, 0.405], [0.787, 3.709, 4.691], [5.746, 1.047, 1.851], [9.204, 3.439, 5.863], [6.843, 1.317, 5.855], [7.629, 4.255, 3.208], [8.721, 6.19, 9.738]], "La": [[3.273, 9.195, 0.835], [9.886, 6.215, 2.307], [0.297, 0.282, 10.913], [9.311, 1.355, 2.512], [4.52, 1.137, 9.3], [4.33, 3.678, 4.455], [5.37, 6.556, 2.17], [7.395, 9.695, 8.003], [8.041, 1.824, 9.525], [10.506, 0.147, 6.242], [2.319, 0.609, 3.141], [10.102, 6.729, 6.181], [5.664, 7.219, 5.683], [1.402, 6.523, 10.786]], "O": [[1.367, 9.019, 7.52], [8.175, 4.522, 7.18], [10.005, 9.303, 10.492], [3.61, 7.477, 10.038], [7.593, 5.8, 1.999], [5.851, 2.965, 6.368], [9.093, 4.987, 4.512], [6.393, 0.586, 7.737], [1.707, 8.91, 3.76], [7.313, 10.946, 1.908], [3.55, 3.172, 10.793], [9.702, 9.31, 7.092], [3.436, 10.712, 7.486], [3.0, 7.005, 1.716], [1.398, 7.118, 5.643], [7.924, 2.551, 4.484], [1.035, 1.842, 1.296], [0.167, 3.1, 9.603], [7.788, 7.84, 10.526], [3.86, 1.755, 1.823], [4.189, 4.391, 1.875], [5.889, 1.004, 4.009], [1.392, 8.796, 10.019], [0.78, 2.017, 6.605], [4.467, 10.578, 2.396], [5.408, 8.859, 8.682], [3.421, 10.554, 10.194], [7.941, 7.72, 5.774], [9.595, 1.799, 0.039], [4.275, 9.369, 5.075], [11.042, 11.12, 8.615], [10.565, 2.339, 4.47], [5.986, 1.603, 11.15], [7.739, 10.774, 10.076], [0.98, 4.558, 0.729], [0.577, 5.404, 3.693], [10.963, 4.35, 6.507], [3.569, 7.837, 7.031], [6.824, 6.252, 8.685], [5.664, 5.609, 11.125], [2.354, 4.142, 5.947], [5.529, 8.386, 0.632], [6.154, 5.184, 4.216], [5.99, 3.35, 9.346], [10.244, 7.937, 4.202], [2.15, 3.11, 3.384], [1.507, 10.912, 5.434], [0.485, 7.589, 1.798], [1.797, 5.434, 8.377], [8.691, 1.666, 6.849], [9.913, 10.529, 3.991], [9.993, 10.705, 1.325], [1.305, 10.353, 1.612], [8.695, 4.143, 10.075], [7.303, 10.461, 5.336], [6.52, 8.433, 3.625], [2.827, 2.324, 8.166], [10.169, 5.904, 11.147], [8.962, 8.552, 2.179], [9.448, 3.739, 1.952], [10.1, 7.034, 8.589], [6.506, 2.973, 2.03], [3.566, 1.499, 5.061], [4.708, 5.385, 6.877], [3.601, 6.355, 4.429]]}}, "run_times": ["melt and quench on the learned potential PET-MAD-S 1.6 (with VASP's single points, to correct its pressure), 6 runs (101 atoms): 4,842 to 9,749 s each on 4 vCPUs (AMD EPYC, Intel Xeon).", "r²SCAN+rVV10 relaxation in VASP, 6 runs (101 atoms): 539 to 7,584 s each on 16 vCPUs (AMD EPYC, Intel Xeon).", "r²SCAN response to a field in VASP, 4 runs (101 atoms): 1,498 to 3,957 s each on 16 vCPUs (AMD EPYC, Intel Xeon).", "r²SCAN+rVV10 force constants in VASP, 4 runs (101 atoms): 1,097 to 2,203 s each on 16 vCPUs (AMD EPYC, Intel Xeon).", "r²SCAN+rVV10 elastic constants in VASP, 6 runs (101 atoms): 2,130 to 4,072 s each on 16 vCPUs (AMD EPYC, Intel Xeon).", "HSE06 levels in VASP, 4 runs (101 atoms): 458 to 897 s each on 16 vCPUs (AMD EPYC, Intel Xeon).", "r²SCAN optical spectrum in VASP, 4 runs (101 atoms): 696 to 892 s each on 16 vCPUs (AMD EPYC, Intel Xeon)."]}